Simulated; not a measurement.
{"formula": "Ba3BiN", "space_group": "P6_3/mmc", "property": "refractive index and optical absorption", "method": {"name": "r²SCAN+rVV10 by independent particles, moved to HSE06's gap, without excitons, local fields, phonons or spin–orbit coupling", "program": "dft", "known_error": "In our tests on 54 crystals with direct gaps over 1.2 eV, it missed the refractive index measured below the gap by 3% on average, while Abbe numbers were about a quarter too high, and absorption near the edge was often only half the measured."}, "notes": ["If p, d or f levels of Bi form a band edge, spin–orbit coupling mixes them, which can brighten a weak or forbidden transition, though not one that parity forbids, and can shrink the spread between polarisations.", "The onsets share the error of HSE06's gap. In our tests on 56 compounds of Tl, Pb or Bi, HSE06 without spin–orbit coupling missed the measured gap by 0.5 eV on average, and was usually too wide.", "The remaining notes are on the crystal's structure and ground state.", "Without spin–orbit coupling, the gap in r²SCAN+rVV10 of a compound of Pb, Bi or Po can be far wider than the real one, as it is in PbTe and Bi₂Te₃.", "With spin–orbit coupling a gap in r²SCAN+rVV10 is usually too narrow, so it needn't be nearer the real one than the gap without."], "caution": "Some of these results are doubtful; see the notes after them.", "values": {"refractive_index_at_long_wavelengths": 3.04, "electronic_permittivity": 9.21, "refractive_index_at_589_nm": 3.82, "refractive_index_at_589_nm_by_polarisation": {"across c": 3.8, "along c": 3.86}, "birefringence_at_long_wavelengths": 0.094, "birefringence_at_589_nm": 0.061, "abbe_number": null, "onset_of_direct_absorption_at_1_per_μm_eV": 1.6, "onset_above_band_gap_eV": 0.19, "onset_of_direct_absorption_at_10_per_μm_eV": 1.92, "direct_absorption_at_589_nm_per_μm": 15, "efficiency_of_an_ideal_solar_cell_0.5_μm_thick_by_direct_absorption_percent": 26.3}, "structure": {"cell": {"a": 7.616, "c": 6.667}, "sites": [["Ba", "6h", 0.8413, 0.6826, 0.25], ["Bi", "2c", "1/3", "2/3", 0.25], ["N", "2a", 0, 0, 0]], "relaxed_in": "r²SCAN+rVV10", "starting_structure": "a calculated one from the Materials Project"}, "ground_state": {"method": "r²SCAN+rVV10", "program": "dft", "energy_above_hull_meV_per_atom": 0, "magnetic_order": "none"}, "notes_on_the_results": {"notes": ["Every transition is moved up by 0.35 eV, which makes the least direct gap 1.41 eV, as in HSE06. That is also its band gap.", "The transition across r²SCAN+rVV10's least direct gap, at Γ, is forbidden or nearly so: its Kane energy 2|p|²/m is under 0.01 eV. The first transition at that point whose mean Kane energy is 1 eV or more lies 0.17 eV higher.", "Some polarisation reaches 1 per μm at 1.59 eV, and at 1.73 eV all of them do, a spread of 0.14 eV. By axis, it is first reached at 1.59 eV across c and 1.73 eV along c.", "Up to 8 eV, the mean ε₂, smoothed, has peaks of 12 at 2.7 eV and 11 at 3.9 eV.", "Light of 589 nm lies above the direct gap, so the index there is the real part of a complex one, which we haven't tested and which can change fast with the wavelength. The mean index rises by 0.1180 from 656 to 486 nm, for an Abbe number of 23.9, which doesn't count, since the crystal absorbs at or near those wavelengths.", "Sunlight (AM1.5G) offers 32.4 mA/cm² above the band gap of 1.41 eV, of which a film 500 nm thick on a mirror, with no reflection at its front, absorbs 25.7. With only the radiative loss of a perfect absorber with that gap, a film's efficiency would be 26.3%.", "Spin–orbit coupling, which is left out, narrows the least direct gap by 0.42 eV, and may move the onsets by as much. A solar cell's efficiency could be far from this one.", "The remaining notes are on the crystal's structure and ground state.", "Learned potentials relaxed some other structures of this formula and put them higher, and DFT didn't calculate them, so one may still be lower."]}, "run_times": {"this_property": ["HSE06 single point with band energies (10 atoms, 4×4×4 k-mesh, bands at 1 k-point): 34 s on 16 vCPUs (AMD EPYC).", "r²SCAN+rVV10 single point with independent-particle optics, 2 runs (10 atoms, 80 k-points): 21 s (1 k-point for the optics, 47 empty bands) and 6.3 min (88 empty bands) on 4 vCPUs (AMD EPYC).", "Together these used 36 vCPU-minutes."]}}